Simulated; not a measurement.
{"formula": "Zr2Ta", "space_group": "C2/m", "property": "optical response and colour of a metal", "method": {"name": "r²SCAN", "program": "dft", "known_error": "In our tests on 21 metals, its reflectance near 633 nm missed the measured one by 4 percentage points in the median, but by 19 to 28 in copper, TiN and AuAl₂, and in an earlier test by 38 in VN."}, "notes": ["The spectrum is that of independent particles, without local fields or spin–orbit coupling. The free electrons' damping isn't calculated, but taken as 0.1 eV. The transitions between bands are smeared by 0.1 eV, and their lifetimes, which would smooth peaks and dips, are left out.", "A reflectance is a flat surface's at normal incidence, and the colour is that of its mirror reflection in daylight. They and ε are means over polarisations. The film is free-standing and has that mean ε, and the sunlight is AM1.5G. The sphere is far smaller than the wavelength, and a value for a range is a mean over photon energy.", "The lowest plasmon is taken as the first energy at which ε₁ rises through zero with an ε₂ under 2, or under 5 if that zero is sharp. The strongest peak of energy loss can lie far higher. Over 8 eV ε₁ often grazes zero, so the plasmon can be many eV wide, and another zero could have counted. Its energy hasn't been tested against measurement."], "values": {"unscreened_plasma_energy_of_free_electrons_eV": 3.67, "least_unscreened_plasma_energy_over_polarisations_eV": 2.89, "polarisation_of_plasmon_and_onset": "in the direction in which the crystal conducts best", "lowest_plasmon_eV": 17.96, "interband_onset_eV": null, "reflectance_percent": {"450 nm": 52, "550 nm": 55, "633 nm": 58, "650 nm": 59}, "permittivity_at_633_nm": {"ε1": -4.6, "ε2": 20}, "interband_ε2": {"0.5 eV": 103, "0.75 eV": 75, "1 eV": 60, "1.25 eV": 39, "1.5 eV": 31, "2 eV": 19, "3 eV": 15, "5 eV": 12}, "plasmonic_quality_−ε1/ε2_at_633_nm": 0.23, "colour_CIELAB": {"L*": 79, "a*": 0, "b*": 3, "C*": 3}, "sunlight_absorbed_by_an_opaque_piece_percent": 36, "daylight_through_a_10_nm_film_percent": 23, "width_of_hyperbolic_range_eV": 0.0, "absorption_of_a_small_sphere_in_water_um2_per_um3": {"400 to 700 nm": 15, "700 to 1350 nm": 4.0}, "mean_interband_ε2_from_800_to_2500_nm": 58}, "structure": {"cell": {"a": 10.979, "b": 3.492, "c": 7.06, "beta": 106.94}, "sites": [["Zr", "4i", 0.0104, 0, 0.2516], ["Zr", "4i", 0.3143, 0, 0.3757], ["Ta", "4i", 0.3352, 0, 0.9557]], "relaxed_in": "r²SCAN", "starting_structure": "a calculated one from the Alexandria database"}, "ground_state": {"method": "r²SCAN", "program": "dft", "energy_above_hull_meV_per_atom": 106, "magnetic_order": "none"}, "notes_on_the_results": {"notes": ["The free electrons' plasma energy is 3.67 eV (4.3 along b, 3.7 at 4° from c and 2.9 nearly perpendicular to the bc plane). The plasmon is given for light polarised in the direction in which the crystal conducts best. That polarisation's ε₁ first rises through zero at 2.90 eV, but with an ε₂ of 14 that is too damped to count as a plasmon. The lowest zero that is sharp, or has little loss, is the plasmon at 17.96 eV.", "For light polarised in the direction in which the crystal conducts best, the ε₂ of the transitions between bands is already over 1 at 0.3 eV, the lowest energy that is looked at, so no onset is given. A clear window, in which it stays under 1 just above the plasmon, is looked for only where the plasmon lies under 5 eV.", "At 633 nm, depending on the polarisation, the reflectance runs from 56 to 62%, a contrast of 7 points by the unrounded values.", "The absorption of a small sphere of it in water has no strong, clear peak between 0.5 and 5 eV, but rises to 44 μm² per μm³ by 5 eV. The sphere's plasmon needs ε₁ near −3.5 and a small ε₂.", "From 0.3 eV, the lowest energy that is looked at, to 0.88 eV, ε₁ is negative for one polarisation and positive for another, and that is the widest of several such stretches. But to count as hyperbolic it has to be larger in size than ε₂ in both, and no such range is 0.05 eV wide. Within that stretch it comes nearest at 0.59 eV, where ε is −48 + 93i along b and 23 + 97i at 26° from a."]}, "run_times": {"this_property": ["r²SCAN single point with independent-particle optics (6 atoms, 480 k-points, 240-point k-mesh for the optics, 107 bands, k·p interpolation between the k-points): 92 s on 4 vCPUs (AMD EPYC)."]}}